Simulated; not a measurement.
{"defect": "interstitial Cu", "place": "1.7 Å into the amorphous InGaZn₄O₇ from interface 2, amorphous InGaZn₄O₇ over amorphous HfO₂", "stack": "amorphous HfO₂ on amorphous InGaZn₄O₇", "series": ["an interstitial at one place by the interface (at atom O188) in a stack of amorphous HfO₂ on amorphous InGaZn₄O₇, by its element"], "model": "The clean cell has 263 atoms and is 11.0 × 11.0 Å in the plane. It repeats 14 Å of amorphous InGaZn₄O₇ and 12 Å of amorphous HfO₂, with no vacuum. The periodic stack has 14 Å of amorphous InGaZn₄O₇ and 12 Å of amorphous HfO₂, with two abrupt interfaces and no hydrogen. Both glasses were melted and quenched together, with walls to keep their cations from mixing, on the learned potential NEP89, and then annealed on the learned potential PET-MAD, while a restraint kept the layers from polarising along the normal. This one was chosen from 10 that r²SCAN relaxed, by their energies, gaps, built-in fields and odd coordinations. r²SCAN aged it by keeping whichever of 560 local disturbances lowered it, and relaxed its atoms and its period at a fixed area. It is one model of many possible local structures.", "method": "Plane-wave PAW DFT in our DFT code, with waves that fade out about a cutoff of 510 eV and end at 561, the one k-point (¼, ¼, ¼) and 0.01 eV of Gaussian smearing. The meta-GGA r²SCAN and the screened hybrid HSE06 each relaxed all the atoms, at a fixed lattice. The learned potential PET-MAD, which knows no charge, relaxed 146 starts near this site and proposed 32 forms. Rough neutral single points, and then the relaxed states' orbitals, suggested which charges could be stable with the Fermi level between about -0.2 and 4.1 eV on HSE06's scale below. No charge past ±4 was tried, nor past ±2 in a cell that differs from the clean one only by an O atom or an added H. r²SCAN relaxed the likeliest forms, and some that were built by rule, with the charge +4, +3, +2, +1 or 0. In each charge that it held, it also relaxed any new form among the lowest two that another learned potential found from those forms and 32 or more distortions. That search had two rounds, whose starts and forms are counted together, repeats included. The second had more and other distortions, and handed up to twice as many forms to r²SCAN. HSE06 relaxed the lowest of them and further starts, with the charge +3, +2 or +1. Each charge's lowest state was then solved again, in every functional, with a free spin and a search for lower electronic states. A charge counts only if it stays at the defect. Its periodic images are removed by this study's own solution of Komsa and Pasquarello's model, with a Gaussian charge and a fitted dipole between layers of calculated permittivity, lined up at the far atoms. As a check, HSE06 relaxed each state again in a cell of twice the area, without that search. A layer's band edges are calculated apart, in the same functional on a k-mesh, and lined up by the potential at its inner atoms. They are the bulk material's, and lack a thin layer's confinement, though a monolayer's are those of the lone sheet. A crystal's have r²SCAN's shift from spin–orbit coupling, which nothing else has, and a glass's lie in the tails of its bands. No energy has vibrations or temperature.", "known_errors": "Against 10 measured levels of dangling bonds at Si and SiC under SiO₂, HSE06 was 0.58 eV off on average (28% of the gap). That failed our check, as it did no better between like cases than predicting no change. On Si its +1/0 levels were on average 0.31 eV too low (28%), and its 0/−1 levels 0.13 eV too high (12%). On SiC those of a C adatom over a second-layer C, which may not be the measured centre, were 2.01 eV too high (62%). Against 46 measured levels of main-group defects in bulk crystals, placed in the middle of such stacks' channels, HSE06 gave a value for 43, and was 0.13 eV off on average (7% of the gap). That missed our marks, but beat predicting no change between like cases. Against 24 measured levels of transition metals placed likewise, HSE06 was 0.18 eV off on average (13% of the gap). That passed our check. Against 9 measured levels in insulators, which are less surely assigned, HSE06 gave a value for 7, and was 0.54 eV off on average (8% of the insulator's calculated gap), mostly too low. That missed our marks, but beat predicting no change between like cases. Against 36 measured valence offsets at insulators, HSE06 was 0.73 eV off on average (36% of their size), mostly too low. That missed our marks, but beat predicting no change between like cases. HSE06's isotropic hyperfine couplings were a median of 22% from 9 measured ones. That missed our marks, but beat predicting no change between like cases. A 4×4 k-mesh moved r²SCAN's formation energies of seven defects by up to 0.03 eV (about 1%) in a stack on Si that is 12 Å wide, and a Si vacancy's by 0.18 eV (about 5%) in one of 11 Å. The search for forms had one round unless the method says two, and it can miss a lower one, above all in a glass. After one round, a harder search put some charge over 0.1 eV lower in r²SCAN in 18 of 70 random defects, by 0.55 eV on average (19% of those formation energies) and up to 1.3. After two, a third round did so in 8 of 50 others, by 0.47 eV on average (23% of those formation energies) and up to 1.0. A state with fewer than two unpaired electrons had our DFT code's light search for lower electronic states, and its standard one lowered none of 180 such states. In 139 defects, VASP's r²SCAN levels on the same structures differed by 0.02 eV on average (0.8% of the first layer's HSE06 gap).", "notes": ["In HSE06 these atoms have left their sites in the clean stack, by up to 2.2 Å: in charge +3 and +1, Zn51; in charge +2, Zn58. The energies and levels of such a charge include that rearrangement.", "In charge +3 the atoms ended in different forms in HSE06 and r²SCAN, so part of their difference is one of structure.", "In HSE06's charge +2 the added atom has pushed one of the stack's own over 2 Å away. The place given is the added atom's, and the trap may lie several Å from it.", "A level within about 1 eV of an edge of amorphous InGaZn₄O₇ may be that of a carrier which the glass traps by itself, beside the defect.", "In charge +2 it lies 0.5 Å into the amorphous InGaZn₄O₇ from interface 2, amorphous InGaZn₄O₇ over amorphous HfO₂.", "At a level outside the gap of amorphous InGaZn₄O₇, one of the two charges would in time give its carrier to those bands. It stays at the defect here, since this thin cell's gap is wider or its own atoms hold it.", "In the cell of twice the area, the stack rearranged far from the defect in charge +3, so that gives no check."], "conventions": "Edges, levels and orbitals count from each functional's own valence edge of amorphous InGaZn₄O₇, where that layer comes nearest to the defect. A formation energy has the Fermi level there, and exchanges atoms with fcc Cu. A solid element has its r²SCAN structure, a dense k-mesh, and no spin unless it's Cr, Mn, Fe, Co or Ni. A hybrid's energy for a metal is a doubtful zero, as the program often warned there of an unstable state, and its search lowered Co and Ni by 0.1 to 0.3 eV an atom. Atoms keep their numbers in the clean stack. The near atoms' places count from the defect's centre, with z across the layers. Each is at its periodic image nearest that, so a bond may cross the cell's edge. An IAO charge is an atom's charge in our DFT code's intrinsic atomic orbitals. A distortion includes any shift of whole layers against each other, which so small a cell can exaggerate.", "band_edges_eV": {"HSE06": {"amorphous InGaZn₄O₇": {"valence": 0.0, "conduction": 2.47}, "amorphous HfO₂": {"valence": -0.02, "conduction": 5.53}}, "HISS": {"amorphous InGaZn₄O₇": {"valence": 0.0, "conduction": 3.4}, "amorphous HfO₂": {"valence": -0.05, "conduction": 6.3}}, "TASK": {"amorphous InGaZn₄O₇": {"valence": 0.0, "conduction": 2.25}, "amorphous HfO₂": {"valence": -0.2, "conduction": 5.11}}, "r²SCAN": {"amorphous InGaZn₄O₇": {"valence": 0.0, "conduction": 1.32}, "amorphous HfO₂": {"valence": -0.13, "conduction": 4.31}}}, "lowest held charges as the Fermi level rises through the gap of amorphous InGaZn₄O₇": {"HSE06": ["+3", "+2"], "HISS": ["+3", "+2", "+1"], "TASK": ["+3", "+2", "+1"], "r²SCAN": ["+3", "+2"]}, "charge_transition_levels": [{"charges": "+3/+2", "eV": {"HSE06": 0.68, "HISS": 1.01, "TASK": 0.01, "r²SCAN": 0.27}, "against amorphous InGaZn₄O₇": {"in the gap": ["HSE06", "HISS", "TASK", "r²SCAN"]}, "in_HSE06": {"both_charges_can_be_the_lowest": true, "note": "The two charges differ in their bonds, so the distortion and any relaxation energy include that rebonding, which may have a barrier.", "from the edges of amorphous InGaZn₄O₇, eV": {"over_valence": 0.68, "under_conduction": 1.79}, "from the edges of amorphous HfO₂, eV": {"over_valence": 0.71, "under_conduction": 4.85}, "at the fixed atoms of charge +3": {"vertical_level_eV": 2.04, "relaxation_energy_eV": 1.36}}}, {"charges": "+2/+1", "eV": {"HSE06": 2.55, "HISS": 2.97, "TASK": 1.69, "r²SCAN": 1.52}, "against amorphous InGaZn₄O₇": {"over the conduction edge": ["HSE06", "r²SCAN"], "in the gap": ["HISS", "TASK"]}, "in_HSE06": {"both_charges_can_be_the_lowest": true, "mass_weighted_distortion_angstrom_root_u": 28.5, "note": "The two charges differ in their bonds, so the distortion and any relaxation energy include that rebonding, which may have a barrier.", "from the edges of amorphous InGaZn₄O₇, eV": {"over_valence": 2.55, "under_conduction": -0.08}, "from the edges of amorphous HfO₂, eV": {"over_valence": 2.57, "under_conduction": 2.98}, "at the fixed atoms of charge +1": {"vertical_level_eV": 1.12, "relaxation_energy_eV": 1.43}, "eV in a cell of twice the area": 2.5}}], "U = E(q+1) + E(q−1) − 2E(q), in eV, by q": {"+2": {"HSE06": 1.87, "HISS": 1.96, "TASK": 1.67, "r²SCAN": 1.25}}, "charge_states": [{"charge": "+3", "formation_energy_eV": {"HSE06": -4.22, "HISS": -5.47, "r²SCAN": -1.98}, "in_HSE06": {"net_spin_moment_mu_B": 0, "atoms": [{"atom": "Cu264", "bonds_angstrom": {"O197": 1.766, "O193": 1.798, "O188": 1.821, "O252": 1.936}, "bond_angles_degrees": [84.7, 90.9, 92.8, 96.2, 161.3, 164.1], "iao_charge": 1.35}, {"atom": "Ga3", "bonds_angstrom": {"O130": 1.848, "O67": 1.864, "O110": 1.875, "O204": 1.917}, "bond_angles_degrees": [100.1, 104.6, 108.6, 112.3, 113.8, 116.3], "iao_charge": 0.98, "iao_charge_in_the_clean_stack": 1.01}, {"atom": "O193", "bonds_angstrom": {"Cu264": 1.798, "Zn51": 1.981, "Zn42": 2.065, "Zn61": 2.107}, "bond_angles_degrees": [87.2, 91.5, 98.7, 105.1, 132.5, 132.6], "iao_charge": -1.23, "iao_charge_in_the_clean_stack": -1.21}, {"atom": "In18", "bonds_angstrom": {"O126": 2.031, "O197": 2.057, "O263": 2.075, "O257": 2.1}, "bond_angles_degrees": [80.4, 85.8, 106.1, 109.3, 128.9, 136.2], "iao_charge": 1.13, "iao_charge_in_the_clean_stack": 1.07}, {"atom": "O252", "bonds_angstrom": {"Cu264": 1.936, "Zn51": 1.953, "Zn60": 2.0, "Zn52": 2.297}, "bond_angles_degrees": [83.0, 84.2, 104.4, 105.0, 123.3, 131.5], "iao_charge": -1.2, "iao_charge_in_the_clean_stack": -1.24}, {"atom": "Zn30", "bonds_angstrom": {"O231": 1.838, "O226": 1.871, "O134": 1.906}, "bond_angles_degrees": [101.5, 127.6, 130.8], "iao_charge": 1.47, "iao_charge_in_the_clean_stack": 1.5}, {"atom": "O126", "bonds_angstrom": {"Ga2": 1.857, "In18": 2.031, "Zn52": 2.184}, "bond_angles_degrees": [101.7, 112.5, 144.3], "iao_charge": -0.94, "iao_charge_in_the_clean_stack": -0.95}, {"atom": "Zn51", "bonds_angstrom": {"O110": 1.942, "O252": 1.953, "O93": 1.972, "O193": 1.981}, "bond_angles_degrees": [90.0, 97.3, 101.4, 102.0, 125.3, 128.7], "iao_charge": 1.48, "iao_charge_in_the_clean_stack": 1.48}], "new_bonds_angstrom": {"Ga3–O67": 1.86, "Zn51–O93": 1.97, "Zn51–O110": 1.94, "Zn52–O126": 2.18, "Zn52–O226": 2.05, "Zn59–O122": 2.19, "O188–Cu264": 1.82, "O193–Cu264": 1.8, "O197–Cu264": 1.77, "O252–Cu264": 1.94}, "broken_bonds_angstrom": {"Ga3–O193": 2.83, "In18–O252": 2.67, "Zn30–O126": 3.46, "Zn51–O197": 4.13, "Zn51–O226": 3.51, "Zn52–O235": 2.67}, "largest_move_of_a_host_atom_angstrom": {"within 5 Å": 1.94, "beyond": 0.6}, "localised_orbitals": [{"eV": 2.03, "spin": "both", "filling": 0.0, "share_on_the_near_atoms": 0.91, "largest_shares": {"Cu264": 0.43, "O188": 0.14, "O197": 0.12, "O193": 0.1}}], "included_correction_for_periodic_images_eV": 0.39, "near_atoms_angstrom": {"Cu264": [0.16, 0.38, 0.1], "O193": [-1.13, -0.44, 1.05], "O188": [-0.9, 0.39, -1.38], "O197": [1.46, 0.75, -1.03], "O252": [1.18, 0.99, 1.63], "Zn58": [2.08, -1.41, -0.64], "Zn61": [-1.08, -2.45, 0.41], "Zn51": [-0.4, 0.47, 2.65], "Zn42": [-2.73, -0.04, -0.18], "O90": [0.72, -2.74, -0.36], "O226": [-0.29, 2.92, 0.13], "Hf148": [0.17, 2.04, -2.38], "O259": [-2.45, -1.8, -0.96], "Hf180": [-1.52, -1.13, -2.73], "O223": [3.02, -1.24, 1.05], "In18": [2.58, 2.28, -0.24], "Zn38": [-2.18, 2.62, 0.68], "O93": [-1.51, 2.09, 2.54], "Zn52": [0.4, 3.11, 2.05], "Zn60": [2.71, 0.17, 2.61], "O130": [-2.15, -2.84, 2.05], "O110": [-0.56, -0.92, 3.99], "O263": [1.8, 3.25, -1.91], "Ga3": [-2.21, -1.59, 3.4], "O204": [-3.35, -0.11, 2.97], "O257": [4.26, 1.15, -0.82], "O126": [2.4, 3.59, 1.3], "Zn30": [-0.43, 4.72, -0.35], "O134": [-0.44, -4.77, 0.8], "O231": [-0.47, -5.48, -2.01], "O67": [-3.22, -2.4, 4.75], "Ga2": [3.76, 4.86, 1.32]}}, "higher_forms_without_the_electronic_search": {"HSE06": [{"eV_higher": 0.08, "net_spin_moment_mu_B": 0, "new_bonds_angstrom": {"Ga3–O67": 2.04, "Zn51–O93": 2.13, "Zn58–O121": 1.97, "Zn58–O244": 2.11, "Zn59–O122": 2.28, "Zn60–O74": 2.06, "O90–Cu264": 1.9, "O120–Cu264": 1.86, "Hf183–O197": 2.32, "O188–Cu264": 1.9, "O197–Cu264": 1.8}, "broken_bonds_angstrom": {"Zn42–O188": 2.64, "Zn51–O197": 3.57, "Zn58–O90": 3.03, "Zn58–O197": 3.69, "Zn60–O223": 2.99}}], "r²SCAN": [{"eV_higher": 0.04, "net_spin_moment_mu_B": 0, "new_bonds_angstrom": {"In18–O226": 2.46, "Zn51–O93": 2.1, "Zn54–O120": 2.02, "Zn58–O121": 2.0, "Zn58–O244": 2.12, "Zn60–O74": 2.02, "O90–Cu264": 1.83, "O141–Cu264": 1.92, "Hf179–O198": 2.55, "Hf180–O214": 2.58, "Hf180–O227": 2.51, "Hf183–O197": 2.23, "O197–Cu264": 1.85, "O223–Cu264": 1.99}, "broken_bonds_angstrom": {"Zn51–O197": 3.68, "Zn58–O90": 3.27, "Zn58–O197": 3.6, "Zn60–O223": 3.39, "O119–Hf171": 3.32}}, {"eV_higher": 0.3, "net_spin_moment_mu_B": 0, "new_bonds_angstrom": {"Zn58–O121": 2.19, "Zn60–O74": 2.13, "O120–Cu264": 1.88, "O141–Cu264": 1.88, "O188–Cu264": 1.87, "O197–Cu264": 1.77}, "broken_bonds_angstrom": {"Zn42–O188": 2.4, "Zn58–O197": 3.32, "Zn60–O223": 2.65}}, {"eV_higher": 0.59, "net_spin_moment_mu_B": 0, "new_bonds_angstrom": {"Zn58–O121": 1.98, "Zn58–O244": 2.04, "Zn60–O74": 2.04, "O90–Cu264": 1.83, "O120–Cu264": 1.98, "O197–Cu264": 1.78, "O223–Cu264": 2.22}, "broken_bonds_angstrom": {"Zn58–O90": 2.95, "Zn58–O197": 4.0, "Zn60–O223": 3.15}}]}}, {"charge": "+2", "formation_energy_eV": {"HSE06": -3.54, "HISS": -4.46, "r²SCAN": -1.71}, "in_HSE06": {"net_spin_moment_mu_B": 1, "atoms": [{"atom": "Cu264", "bonds_angstrom": {"O197": 1.89, "O90": 1.926, "O120": 2.052, "O188": 2.226}, "bond_angles_degrees": [82.7, 84.8, 96.1, 102.5, 140.0, 170.3], "iao_charge": 1.26}, {"atom": "Zn51", "bonds_angstrom": {"O193": 1.863, "O252": 1.96, "O226": 2.088, "O93": 2.121}, "bond_angles_degrees": [81.9, 87.3, 96.9, 98.6, 125.3, 145.6], "iao_charge": 1.47, "iao_charge_in_the_clean_stack": 1.48}, {"atom": "O197", "bonds_angstrom": {"Cu264": 1.89, "In18": 2.181, "Hf183": 2.25, "Hf148": 2.322}, "bond_angles_degrees": [88.8, 101.4, 102.3, 106.8, 124.0, 136.7], "iao_charge": -0.92, "iao_charge_in_the_clean_stack": -1.1}, {"atom": "Zn58", "bonds_angstrom": {"O223": 1.978, "O120": 2.0, "O121": 2.0, "O244": 2.147}, "bond_angles_degrees": [83.5, 88.4, 89.8, 105.8, 132.3, 142.0], "iao_charge": 1.48, "iao_charge_in_the_clean_stack": 1.48}, {"atom": "O90", "bonds_angstrom": {"Cu264": 1.926, "Zn61": 1.928, "Zn27": 1.977, "Zn57": 2.03}, "bond_angles_degrees": [102.2, 103.0, 106.7, 107.4, 109.0, 127.4], "iao_charge": -1.32, "iao_charge_in_the_clean_stack": -1.38}, {"atom": "Zn60", "bonds_angstrom": {"O208": 1.917, "O252": 1.958, "O74": 2.063, "O222": 2.178}, "bond_angles_degrees": [80.9, 103.7, 105.5, 106.4, 111.2, 135.4], "iao_charge": 1.48, "iao_charge_in_the_clean_stack": 1.48}, {"atom": "O223", "bonds_angstrom": {"Zn41": 1.958, "Zn58": 1.978, "In13": 2.075}, "bond_angles_degrees": [94.0, 98.4, 101.7], "iao_charge": -1.23, "iao_charge_in_the_clean_stack": -1.25}, {"atom": "O119", "bonds_angstrom": {"Hf165": 2.026, "Hf152": 2.08, "Hf180": 2.082}, "bond_angles_degrees": [97.2, 127.2, 135.6], "iao_charge": -0.76, "iao_charge_in_the_clean_stack": -0.77}], "new_bonds_angstrom": {"Ga3–O67": 2.08, "Zn30–O263": 2.27, "Zn51–O93": 2.12, "Zn58–O121": 2.0, "Zn58–O244": 2.15, "Zn59–O122": 2.29, "Zn60–O74": 2.06, "O90–Cu264": 1.93, "O120–Cu264": 2.05, "Hf171–O202": 2.75, "Hf179–O198": 2.72, "Hf183–O197": 2.25, "O188–Cu264": 2.23, "O197–Cu264": 1.89}, "broken_bonds_angstrom": {"Zn51–O197": 3.54, "Zn58–O90": 3.01, "Zn58–O197": 3.68, "Zn60–O223": 3.04, "O119–Hf171": 2.99}, "largest_move_of_a_host_atom_angstrom": {"within 5 Å": 2.19, "beyond": 0.66}, "hirshfeld_spins": {"Cu264": 0.72}, "hyperfine_couplings_MHz": [{"atom": "Cu264", "isotope": "Cu-63", "isotropic": -114.6, "principal_values": [-610.0, -60.4, 326.5]}, {"atom": "O120", "isotope": "O-17", "isotropic": -34.3, "principal_values": [-67.5, -18.0, -17.5]}, {"atom": "O197", "isotope": "O-17", "isotropic": -34.6, "principal_values": [-61.4, -21.4, -20.9]}, {"atom": "O90", "isotope": "O-17", "isotropic": -27.1, "principal_values": [-45.2, -18.1, -18.0]}], "localised_orbitals": [{"eV": 3.56, "spin": "down", "filling": 0.0, "share_on_the_near_atoms": 0.9, "largest_shares": {"Cu264": 0.64}}], "included_correction_for_periodic_images_eV": 0.15, "near_atoms_angstrom": {"Zn51": [-0.15, 0.89, 1.25], "O188": [-0.67, 0.07, -1.44], "O193": [-1.35, -0.54, 1.23], "Cu264": [1.21, -1.09, -1.13], "O226": [-0.09, 2.43, -0.17], "Zn42": [-2.54, 0.09, -0.29], "Zn61": [-1.17, -2.27, 0.27], "O197": [2.01, 0.58, -1.54], "O90": [0.56, -2.76, -0.43], "O252": [1.57, 1.55, 1.9], "Hf148": [0.2, 1.82, -2.3], "In18": [2.4, 2.14, -0.07], "O259": [-2.58, -1.76, -1.07], "Hf180": [-1.55, -1.16, -2.83], "O223": [3.05, -1.35, 0.89], "Zn38": [-2.03, 2.81, 0.26], "O93": [-1.42, 2.27, 2.24], "O120": [2.75, -1.89, -2.22], "Zn27": [1.34, -3.84, 1.03], "Zn60": [2.76, 0.65, 3.17], "Zn58": [3.56, -2.61, -0.54], "Zn57": [0.3, -4.02, -2.01], "Hf183": [4.0, -0.08, -2.35], "Zn41": [4.65, -0.24, 0.68], "O208": [2.8, -1.07, 4.02], "In13": [3.55, -2.52, 2.53], "O119": [-1.95, -0.96, -4.86], "O121": [3.41, -4.13, 0.76], "O222": [4.78, 0.88, 2.39], "O244": [5.18, -1.29, -1.04], "O74": [3.44, 2.13, 4.44], "Hf152": [-4.01, -0.71, -4.7], "Hf165": [-0.84, -0.99, -6.56]}}, "change of HSE06's formation energy in a cell of twice the area, eV": 0.06, "higher_forms_without_the_electronic_search": {"r²SCAN": [{"eV_higher": 0.09, "net_spin_moment_mu_B": 1, "new_bonds_angstrom": {"Zn51–O93": 2.02, "Zn51–O110": 2.0, "Zn52–O126": 2.22, "Zn60–O74": 2.15, "O188–Cu264": 1.89, "O193–Cu264": 1.84, "O197–Cu264": 1.82}, "broken_bonds_angstrom": {"Ga3–O193": 2.59, "Zn30–O126": 2.79, "Zn51–O197": 3.91, "Zn51–O226": 3.34, "Zn60–O223": 2.62}}, {"eV_higher": 0.16, "net_spin_moment_mu_B": 1, "new_bonds_angstrom": {"Zn58–O121": 2.0, "Zn58–O244": 2.08, "Zn60–O74": 2.06, "O90–Cu264": 1.87, "O120–Cu264": 2.09, "O197–Cu264": 1.83, "O223–Cu264": 2.2}, "broken_bonds_angstrom": {"Zn58–O90": 3.0, "Zn58–O197": 4.03, "Zn60–O223": 3.14}}, {"eV_higher": 0.3, "net_spin_moment_mu_B": 1, "new_bonds_angstrom": {"Zn58–O121": 2.19, "Zn60–O74": 2.14, "O90–Cu264": 2.3, "O120–Cu264": 2.01, "O141–Cu264": 1.99, "O188–Cu264": 2.04, "O197–Cu264": 1.84}, "broken_bonds_angstrom": {"Zn58–O197": 3.41, "Zn60–O223": 2.7}}]}}, {"charge": "+1", "formation_energy_eV": {"HSE06": -0.99, "HISS": -1.49, "r²SCAN": -0.19}, "in_HSE06": {"net_spin_moment_mu_B": 0, "atoms": [{"atom": "Cu264", "bonds_angstrom": {"O197": 1.875, "O193": 1.887, "O188": 2.076, "Zn51": 2.365, "Zn58": 2.5}, "iao_charge": 0.64}, {"atom": "Zn30", "bonds_angstrom": {"O134": 1.904, "O226": 1.934, "O231": 1.936, "O263": 2.246}, "bond_angles_degrees": [76.8, 97.4, 98.9, 117.3, 118.1, 149.2], "iao_charge": 1.49, "iao_charge_in_the_clean_stack": 1.5}, {"atom": "O126", "bonds_angstrom": {"Ga2": 1.825, "In18": 2.066}, "bond_angles_degrees": [123.4], "iao_charge": -0.94, "iao_charge_in_the_clean_stack": -0.95}, {"atom": "Zn51", "bonds_angstrom": {"O252": 1.927, "O193": 2.009, "O110": 2.021, "O93": 2.05, "Cu264": 2.365}, "iao_charge": 1.44, "iao_charge_in_the_clean_stack": 1.48}, {"atom": "O197", "bonds_angstrom": {"Cu264": 1.875, "In18": 2.057, "Zn58": 2.128, "Hf148": 2.243}, "bond_angles_degrees": [77.0, 91.3, 95.2, 104.4, 116.7, 147.7], "iao_charge": -1.0, "iao_charge_in_the_clean_stack": -1.1}, {"atom": "O226", "bonds_angstrom": {"Zn38": 1.932, "Zn30": 1.934, "Hf148": 2.201}, "bond_angles_degrees": [95.8, 108.5, 116.3], "iao_charge": -1.2, "iao_charge_in_the_clean_stack": -1.25}, {"atom": "Zn60", "bonds_angstrom": {"O208": 1.918, "O252": 1.929, "O222": 2.11, "O74": 2.139}, "bond_angles_degrees": [83.1, 100.7, 107.2, 108.8, 111.6, 132.9], "iao_charge": 1.48, "iao_charge_in_the_clean_stack": 1.48}, {"atom": "O223", "bonds_angstrom": {"Zn41": 1.926, "Zn58": 1.944, "In13": 2.086}, "bond_angles_degrees": [105.1, 106.5, 130.3], "iao_charge": -1.22, "iao_charge_in_the_clean_stack": -1.25}], "new_bonds_angstrom": {"Ga3–O67": 1.96, "Zn30–O263": 2.25, "Zn51–O93": 2.05, "Zn51–O110": 2.02, "Zn51–Cu264": 2.37, "Zn58–Cu264": 2.5, "Zn59–O122": 2.26, "Zn60–O74": 2.14, "O188–Cu264": 2.08, "O193–Cu264": 1.89, "O197–Cu264": 1.88}, "broken_bonds_angstrom": {"Zn30–O126": 2.66, "Zn51–O197": 3.72, "Zn51–O226": 3.25, "Zn60–O223": 2.68}, "largest_move_of_a_host_atom_angstrom": {"within 5 Å": 1.55, "beyond": 0.65}, "localised_orbitals": [{"eV": 0.2, "spin": "both", "filling": 1.0, "share_on_the_near_atoms": 0.74, "largest_shares": {"Cu264": 0.41, "O226": 0.13, "O197": 0.07, "O134": 0.07}}, {"eV": 0.24, "spin": "both", "filling": 1.0, "share_on_the_near_atoms": 0.86, "largest_shares": {"Cu264": 0.54, "O193": 0.11, "O197": 0.09}}, {"eV": 0.29, "spin": "both", "filling": 1.0, "share_on_the_near_atoms": 0.83, "largest_shares": {"Cu264": 0.46, "O197": 0.14, "O193": 0.11}}, {"eV": 1.39, "spin": "both", "filling": 1.0, "share_on_the_near_atoms": 0.93, "largest_shares": {"Cu264": 0.54, "O188": 0.12, "O197": 0.09}}], "included_correction_for_periodic_images_eV": 0.02, "near_atoms_angstrom": {"Cu264": [0.0, 0.0, 0.0], "O197": [1.42, 0.58, -1.09], "O193": [-1.36, -0.58, 1.18], "O188": [-1.19, 0.37, -1.66], "Zn51": [-0.09, 0.5, 2.31], "Zn58": [1.98, -1.42, -0.58], "O226": [-0.23, 2.6, -0.16], "Zn61": [-1.09, -2.37, 0.26], "Zn42": [-2.78, 0.01, -0.31], "Hf148": [0.05, 1.93, -2.24], "O252": [1.57, 1.45, 2.05], "O90": [0.68, -2.9, -0.33], "In18": [2.31, 2.08, -0.01], "O259": [-2.55, -1.84, -1.05], "Zn38": [-2.04, 2.59, 0.51], "O223": [3.03, -1.24, 1.04], "Hf180": [-1.64, -1.15, -2.82], "O93": [-1.32, 2.13, 2.44], "O110": [-0.38, -0.81, 3.83], "O263": [1.7, 3.27, -1.79], "Zn60": [2.88, 0.49, 3.08], "Zn30": [0.3, 4.44, -0.48], "O126": [2.36, 3.83, 1.09], "Zn41": [4.67, -0.37, 0.54], "O208": [2.83, -1.17, 4.04], "In13": [3.58, -2.68, 2.45], "O134": [0.04, -5.32, 0.94], "O222": [4.83, 0.78, 2.32], "O231": [-0.64, 5.43, -1.85], "O74": [3.48, 2.0, 4.47], "Ga2": [3.85, 4.88, 1.23]}}, "change of HSE06's formation energy in a cell of twice the area, eV": 0.01, "higher_forms_without_the_electronic_search": {"r²SCAN": [{"eV_higher": 0.11, "net_spin_moment_mu_B": 0, "new_bonds_angstrom": {"Zn61–O105": 2.12, "Zn61–O134": 2.06, "Zn61–Cu264": 2.41, "O90–Cu264": 1.83, "O193–Cu264": 1.84}, "broken_bonds_angstrom": {"Zn61–O90": 2.89, "Zn61–O193": 3.21}}]}}], "charges_tried_and_not_held": {"r²SCAN": {"+4": "the charge or a change of bonds went elsewhere in the stack", "0": "an electron lay in the stack's own empty states, wholly or in part"}}, "agreement_of_the_functionals": {"formation_energies_of_one_sign": "3 of 3"}, "run_times": ["r²SCAN relaxation in our DFT code, 33 runs (263 to 264 atoms): 108 to 3,609 s each on 16 vCPUs (AMD EPYC, AMD EPYC 9755, Intel Xeon, Intel Xeon 6975P-C, Intel Xeon Platinum 8375C).", "search of the defect's forms with the learned potential PET-MAD, 2 runs (264 atoms): 950 to 1,140 s each on 16 vCPUs (AMD EPYC).", "r²SCAN single point with a search for lower states in our DFT code, 4 runs (263 to 264 atoms): 173 to 876 s each on 32 vCPUs (AMD EPYC, AMD EPYC 9755).", "r²SCAN rough single points on the proposed forms in our DFT code, 5 runs (264 atoms): 306 to 566 s each on 16 vCPUs (Intel Xeon, Intel Xeon Platinum 8488C).", "relaxations with a learned potential, and not DFT, 6 runs (264 atoms): 7 to 21 s each on one shared H100.", "HSE06 relaxation in our DFT code, 2 runs (263 to 526 atoms): 42 to 44 s each on one H200.", "HSE06 single point with a search for lower states in our DFT code (263 atoms): 1,211 s on 32 vCPUs (AMD EPYC).", "HSE06 relaxation in our DFT code, 5 runs (264 atoms): 501 to 3,921 s each on 32 vCPUs (AMD EPYC, Intel Xeon).", "HSE06 single point with a search for lower states in our DFT code, 5 runs (264 atoms): 65 to 81 s each on one H100.", "HISS single point with a search for lower states in our DFT code, 3 runs (264 atoms): 83 to 134 s each on one H100.", "HISS single point with a search for lower states in our DFT code (263 atoms): 1,617 s on 32 vCPUs (AMD EPYC).", "TASK single point with a search for lower states in our DFT code, 3 runs (264 atoms): 20 to 37 s each on one H100.", "TASK single point with a search for lower states in our DFT code (263 atoms): 174 s on 32 vCPUs (AMD EPYC).", "r²SCAN relaxation in our DFT code (263 atoms): 26 s on one H100.", "HSE06 relaxation in our DFT code, 3 runs (527 atoms): 85 to 226 s each on one H100."]}